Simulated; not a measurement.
{"formula": "V2Rh5Ga", "space_group": "Pbam", "property": "altermagnetism and spin splitting", "method": {"name": "r²SCAN", "program": "dft", "known_error": "Its classing of a given order agreed with a second analysis for all 137 antiferromagnets in our tests, so it is as sure as the calculated order and structure."}, "notes": ["The remaining notes are on the crystal's structure and ground state.", "r²SCAN can give a metal moments that are too large, or that the real one lacks, and can choose the wrong order."], "caution": "The crystal's structure or ground state is in some doubt; see the notes after the results.", "values": {"is_altermagnet": false, "largest_spin_moment_within_a_sphere_μB": 0.78, "best_other_order_less_best_altermagnet_meV_per_magnetic_atom": -17}, "structure": {"cell": {"a": 5.325, "b": 10.498, "c": 3.879}, "sites": [["V", "4g", 0.1881, 0.1392, 0], ["Rh", "2b", 0, 0, 0.5], ["Rh", "4g", 0.2064, 0.3854, 0], ["Rh", "4h", 0.0563, 0.7461, 0.5], ["Ga", "2d", 0, 0.5, 0.5]], "relaxed_in": "r²SCAN", "starting_structure": "a calculated one from the Alexandria database"}, "ground_state": {"method": "r²SCAN", "program": "dft", "energy_above_hull_meV_per_atom": 17, "magnetic_order": "antiferromagnetic", "kind_of_order_is_decided_in_this_method": false}, "notes_on_the_results": {"notes": ["In the calculated order, spins are opposed in all of the V–V pairs at 3.54 Å and in all at 3.88 Å. The real crystal's pattern can be another.", "It isn't an altermagnet, since a translation takes one spin's atoms to the other's, which makes the two spins' bands the same at every k-point. Of the orders that were searched, the best altermagnet lies 17 meV per V higher. That compares the best order of each sort on the structure and k-points of the search's rougher runs, and so leaves out what each gains by relaxing.", "The remaining notes are on the crystal's structure and ground state.", "The magnetic order is undecided, since the lowest states are too close to rank with confidence."]}}